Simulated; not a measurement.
{"formula": "AgAlSeS", "space_group": "I2_12_12_1", "property": "relaxed structure and formation energy", "method": {"name": "r²SCAN", "program": "dft", "known_error": "On compounds other than oxides and halides in our tests, it missed measured formation enthalpies by 0.06 eV per atom and volumes by 1.6% on average. Its competing phases and elements may have used any of our builds. Put on one zero, their energies agreed within 0.13 meV per atom in nine of ten, but about one magnetic run in fifty ended in another state."}, "notes": ["A learned potential took the relaxation's first steps, and DFT finished it. No distortion of lower symmetry was looked for, except any that an order of spins or orbitals brings, so the crystal may be unstable against one.", "The hull is built from a list of measured and predicted phases of these elements, in the same method. Most of those were relaxed by a learned potential and then loosely by DFT, which in a few left the potential's cell as it was.", "In our tests the cohesive energies of 22 transition metals missed by 0.4 eV per atom on average, and a compound carries its elements' errors in proportion.", "The formation energy is relative to fcc Ag, fcc Al, trigonal Se and orthorhombic S₈.", "r²SCAN puts Cu's and Ag's filled d levels too high, so such a compound's gap is typically 0.6 to 1.1 eV too narrow, and can close."], "structure": {"cell": {"a": 5.763, "b": 5.96, "c": 10.63}, "sites": [["Ag", "4c", 0, 0.25, 0.1068], ["Al", "4c", 0, 0.25, 0.6213], ["Se", "4a", 0.2801, 0, 0.25], ["S", "4b", 0.25, 0.5515, 0]], "relaxed_in": "r²SCAN", "before_relaxation": {"source": "a calculated one from the Open Quantum Materials Database", "space_group": "I2_12_12_1", "cell": {"a": 5.843, "b": 5.96, "c": 10.767}, "sites": [["Ag", "4c", 0, 0.25, 0.112], ["Al", "4c", 0, 0.25, 0.6196], ["Se", "4a", 0.2815, 0, 0.25], ["S", "4b", 0.25, 0.5487, 0]]}}, "values": {"formation_energy_eV_per_atom": -0.822, "energy_above_hull_meV_per_atom": 4, "cohesive_energy_eV_per_atom": 3.81, "band_gap_eV": 2.09, "gap_is_direct": false, "least_direct_gap_eV": 2.17, "density_g_per_cm3": 4.47, "volume_Å3_per_atom": 22.82, "magnetic_order": "none", "dimensions_of_bonding": 3, "is_polar": false, "nearest_neighbours_Å": {"Al–S": 2.27, "Al–Se": 2.39, "Ag–S": 2.57}, "neighbours": {"Ag": "2 S at 2.57 Å and 2 Se at 2.67 Å [AgS₂Se₂ tetrahedron, angles 102 to 128°]", "Al": "2 S at 2.27 Å and 2 Se at 2.39 Å [AlS₂Se₂ tetrahedron]", "Se": "2 Al at 2.39 Å (116° apart) and 2 Ag at 2.67 Å", "S": "2 Al at 2.27 Å (117° apart) and 2 Ag at 2.57 Å"}, "shortest_distances_of_other_pairs_Å": {"Ag–Ag": 3.67, "Ag–Al": 3.84, "Al–Al": 3.87}, "lowest_mixture_of_other_formulas": [{"formula": "AgAlS2", "space_group": "I-42d", "share_of_atoms": 0.5, "formation_energy_eV_per_atom": -0.913, "structure_is_from": "the Materials Project"}, {"formula": "AgAlSe2", "space_group": "I-42d", "share_of_atoms": 0.5, "formation_energy_eV_per_atom": -0.741, "structure_is_from": "the Materials Project"}], "energy_above_that_mixture_meV_per_atom": 4}, "notes_on_the_results": {"notes": ["Through its 2 Se and 2 S, Ag shares corners with 4 Ag (Ag–S/Se–Ag 91 to 106°) and 8 Al. Through its 2 Se and 2 S, Al shares corners with 8 Ag and 4 Al (Al–S/Se–Al 116 to 117°).", "Another structure of this formula, one from OQMD in space group Cc, lies 1 meV per atom below the crystal, which counts as a tie, and has nearly the same volume.", "No moments survive from a start with parallel spins.", "The band gap is indirect, from a point near k = (0, 0.62, 0) to Γ. The least direct gap lies at Γ. Here k is in the reciprocal axes of the conventional cell."]}, "run_times": {"relaxation_and_ground_state": ["The learned potential PET-MAD, first guess at the structure, which DFT may not use (8 atoms): 10 s on 4 vCPUs (Intel Xeon).", "r²SCAN single point, 2 runs (8 atoms): 9 s (72 k-points, spin-polarised) and 15 s (240 k-points) on 4 vCPUs (AMD EPYC).", "r²SCAN relaxation (8 atoms, 72 k-points, 6 steps): 14 s on 4 vCPUs (AMD EPYC).", "r²SCAN single point with band energies, 2 runs (8 atoms, 72 k-points): 8 s (bands at 11 k-points) and 21 s (bands at 76 k-points) on 4 vCPUs (AMD EPYC).", "Together these used 5.1 vCPU-minutes."]}}